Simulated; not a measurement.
{"formula": "La2AgGa3Al4", "space_group": "P-4m2", "property": "plasma frequency and Fermi velocity", "method": {"name": "r²SCAN", "program": "The DFT code and BoltzTraP2 26.3.1", "known_error": "In our tests on 28 metals, its plasma frequencies missed the measured ones by 13% in the median and were mostly too high, most of all in the magnets Fe and FeSn, at 1.7 and 2.6 times the measured."}, "notes": ["BoltzTraP2 interpolated the bands from 1650 irreducible k-points. The sums over the Fermi surface are at 300 K, without spin–orbit coupling. The plasma frequency is Drude's, unscreened. All electrons are taken to have one mean free path λ, which isn't calculated. Correlations that make electrons heavier are left out."], "values": {"plasma_frequency_eV": 2.69, "rms_fermi_velocity_1e5_m_per_s": 4.94, "resistivity_times_mean_free_path_1e-16_ohm_m2": 38.7, "lowest_plasma_frequency_eV": 1.79, "highest_plasma_frequency_eV": 3.04, "resistivity_times_mean_free_path_along_best_axis_1e-16_ohm_m2": 31.3, "resistivity_times_mean_free_path_along_worst_axis_1e-16_ohm_m2": 73.3}, "structure": {"cell": {"a": 4.365, "c": 10.775}, "sites": [["La", "2g", 0, 0.5, 0.2501], ["Ag", "1a", 0, 0, 0], ["Ga", "1b", 0.5, 0.5, 0], ["Ga", "2g", 0, 0.5, 0.6355], ["Al", "1c", 0.5, 0.5, 0.5], ["Al", "1d", 0, 0, 0.5], ["Al", "2g", 0, 0.5, 0.8695]], "relaxed_in": "r²SCAN", "starting_structure": "a calculated one from the Alexandria database"}, "ground_state": {"method": "r²SCAN", "program": "dft", "energy_above_hull_meV_per_atom": 13, "magnetic_order": "none"}, "notes_on_the_results": {"notes": ["The plasma frequency is 3.04 eV in the ab plane and 1.79 along c, with a root mean square of 2.69. On their own k-mesh, these sums have 0.23 states per eV and atom at the Fermi level.", "The resistivity times λ is 31.3 × 10⁻¹⁶ Ω m² in the ab plane and 73.3 along c, with a harmonic mean of 38.7."]}, "run_times": {"this_property": ["r²SCAN single point with band energies (10 atoms, 256 k-points, bands at 50 k-points): 20 s on 4 vCPUs (AMD EPYC).", "r²SCAN single point with band energies, 8 runs (10 atoms, 256 k-points): from 15 s (bands at 105 k-points) to 30 s (bands at 1,650 k-points) on 16 vCPUs (AMD EPYC), summing to 3.0 min.", "BoltzTraP2, band interpolation and Boltzmann transport, 5 runs (10 atoms): from 3 s (4 bands, 50 irreducible k-points) to 24 s (6 bands, 1,650 irreducible k-points) on 4 vCPUs (AMD EPYC), summing to 42 s.", "Together these used 51 vCPU-minutes."]}}